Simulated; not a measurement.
{"property": "core-level binding energies and their shifts (XPS)", "surface": "fluorinated monoclinic HfO₂(001), with 7.6 bridging F per nm²", "species": "ZnEt2 (diethylzinc), adsorbed whole. 1 of its C is bonded to 1 Hf of the surface; its Zn is bonded to 1 O of the surface; 1 of its H is bonded to 1 Hf of the surface.", "structure_from": "r²SCAN+rVV10 in our DFT code relaxed it, after a search with a learned potential. It's the lowest structure found in which the adsorbate stays whole, and its reactions, which may lead lower, weren't searched for. In that functional it lies at -1.29 eV from the clean slab and the free adsorbate.", "series": ["Core levels after adsorption of ZnEt2 on monoclinic HfO₂(001), changing how the surface is ended"], "slab": "The slab was cut from the bulk crystal, with 4 trilayers, of which the lowest is held. Water was split on it, at places that were sought with the learned potential PET-MAD and ranked in r²SCAN+rVV10, and each OH was then replaced by F. Its back has the same ending, which is held too. Here its cell has 16 F, 56 O, 32 Hf, Zn, 4 C and 10 H in all, on 1.06 nm², which makes 0.95 of the added species per nm². A form in which half of the F have changed places with O is lower by about 0.01 eV for each F. The clean face is metastable, as a rearranged form of a slab of 104 atoms lies about 0.2 eV lower in r²SCAN+rVV10.", "definition": "A binding energy is the energy that takes one electron out of that atom's core shell, with the other electrons relaxed and the nuclei held, as in the main line of an X-ray photoelectron spectrum (XPS). It counts from the clean face's vacuum level, with the substrate's own lines held where they are on the clean face, as spectra are aligned in practice. A measured spectrum counts from the sample's Fermi level, and so lies several eV lower, so it's the distances between the lines here, the substrate's included, that compare with one. A shift is this line less the other, so that a positive one is a higher binding energy. Its initial-state part is the change in the depth of the shell's Kohn–Sham level without a hole, and its final-state part is the rest, which is negative where the hole is better screened. Satellites, multiplets and vibrations are left out.", "method": "Plane-wave PAW DFT in VASP 6.6.1, in r²SCAN, HSE06 and PBEsol, all on that one structure, with a cutoff of 450 eV, real-space projectors, Gaussian smearing of 0.05 eV, the Γ point, and the Coulomb kernel cut off across the vacuum. The PAW files are F, O, Hf_sv_GW, Zn, C and H. Each energy is the difference of two self-consistent total energies, with and without the hole (ΔSCF). The hole is spherical and has no spin, and the rest of the core is frozen. The runs have no spin. The electron leaves the slab. Our own classical correction turns the thin slab, with a hole in every cell, into a thick solid with one hole. It treats the hole as a charge in a layered dielectric (after Komsa and Pasquarello, Phys. Rev. Lett. 110, 095505, 2013), whose permittivity is the slab's own answer to a field in r²SCAN. With a hole the bands' fillings are held, with few or no empty bands, so VASP's warnings of too few bands and of their order are expected. The energy is minimised until a step gains under 3 meV, or for at most 16 steps (twice, if those still gain over 30), in PBEsol from the ground state's orbitals, and then in each other functional from the last one's. That aims at the state which grows out of the ground state, though where the hole pulls an empty level down, electrons can drift into it. Charges are Bader's, from critic2, and count the hole's own. They're only a rough guide to a shift, since a hole makes its atom's basin swell, and the border between two atoms of one element moves easily. So a species' gain of Bader electrons overstates what the hole draws from the slab, most of all where its atom is bonded to the surface. A bond here is a distance within about 0.4 Å of the sum of two covalent radii.", "scale": "The calculation gives only differences, so each functional is made to match one measured line of each element, which no shift depends on: Zn 2p3/2 at 1021.8 eV from the Fermi level in zinc (as given by the X-Ray Data Booklet), with HSE06 made to match r²SCAN on ZnMe2 gas instead; C 1s at 290.84 eV in CH4 gas (as given by Wang and Chong, 2025); Hf 4f7/2 at 14.2 eV from the Fermi level in hafnium (as given by the X-Ray Data Booklet), with HSE06 made to match r²SCAN on HfCl4 gas instead; O 1s at 539.9 eV in H2O gas (as given by Ozaki et al., 2016). ", "known_errors": "Our lab check was on OH, water and small molecules on oxides, half of them on TiO₂. r²SCAN missed 14 measured shifts between two lines of one element in one sample by 0.30 eV on average, or 11% of their mean size (HSE06 by 0.31 eV and PBEsol by 0.29 eV), and by 1.1 at most, and had the right sign in 14 of the 14 of 0.2 eV or more. It missed 4 distances between lines of unlike elements by 0.34 eV on average, or 0.16% (HSE06 by 0.26 eV and PBEsol by 0.53 eV), and by 0.5 at most. That met our own marks. It had no case like this one, with such a species on this sort of substrate, so these values' errors may be larger. A transition metal's own line in a compound is less sure: r²SCAN missed 6 measured shifts of Ti, Cr, Fe and Co between gases by 0.45 eV on average, or 18% (HSE06 by 0.30 eV). The scale of Zn and Hf is set in a metallic crystal, and carries over to other materials less well. On such scales r²SCAN's binding energies of gases were off from measurements by -0.1 to +0.1 eV for Sn, -1.2 to -0.3 eV for Ti, -1.1 to -0.3 eV for Cr, +0.3 to +0.4 eV for Fe and +0.2 to +0.9 eV for Co (at most 0.3%), and no other element was tested. A distance between such a line and another element's has that error too, and shifts between like compounds should be surer. On the molecules by which we chose the PAW files, r²SCAN's shifts differed on average from those of all-electron PySCF, whose whole core relaxes, by 0.14 eV for Zn (6%; 3 molecules; 0.29 eV in the final-state part alone), 0.05 eV for C (1%; 10 molecules; 0.03 eV in the final-state part alone), 0.04 eV for Hf (2%; 3 molecules; 0.25 eV in the final-state part alone) and 0.03 eV for O (2%; 8 molecules; 0.05 eV in the final-state part alone). In tests on a few insulators and semiconductors, a line moved by 0.03 eV on average and 0.16 at most with the holes twice as far apart, at the same coverage (21 holes, in PBEsol); by 0.03 eV on average and 0.10 at most with a thicker slab (9 holes, in PBEsol); by 0.01 eV on average and 0.08 at most with a finer k-mesh (15 holes, in PBEsol); by 0.03 eV on average and 0.13 at most with a cutoff of 600 eV and exact projectors (9 holes, in r²SCAN). Between our thin slabs of one compound, the distance of the substrate's own lines from each other varies by up to about 0.4 eV (0.7 in SrTiO₃). No shift of a surface species from a free molecule was checked against measurements, and such a one also has the error of the face's vacuum level. The lines are for this coverage, and include the field of the species in the other cells. In three PBEsol tests outside metals, a quarter of the coverage moved a line by 0.14 to 0.37 eV, or 14 to 27% of the species' change to the vacuum level. A line also depends on its structure: bonds 0.02 Å shorter moved one molecule's Hf 4f by 0.22 eV.", "substrate": {"about": "Its own lines are of a hole on one atom near the clean slab's middle, which is only 5 Å under its outermost atoms, moved by their initial-state shifts to the mean of that element's atoms there.", "binding_energy_eV": {"Hf 4f7/2": {"r²SCAN": 22.56, "HSE06": 22.59, "PBEsol": 22.15}, "O 1s": {"r²SCAN": 536.44, "HSE06": 536.48, "PBEsol": 536.52}}, "standard_deviation_of_those_atoms'_levels_in_r²SCAN_eV": {"Hf": 0.04, "O": 0.17}, "electronic_permittivity_in_the_slab's_middle_in_r²SCAN": 4.3, "change_of_the_vacuum_level_from_the_clean_face's_in_r²SCAN_eV": -0.39}, "lines": [{"line": "Zn 2p3/2", "atom": "Zn1", "which_is": "Zn in ZnEt2, bonded to 2 C, and to O of the surface", "atoms_like_it_with_itself": 1, "bond_lengths_ang": {"C": [1.94, 2.02], "surface O": [2.06]}, "height_over_the_clean_face's_outermost_heavy_atom_ang": 1.7, "binding_energy_eV": {"r²SCAN": 1027.29, "HSE06": 1027.32, "PBEsol": 1027.21}, "shifts": [{"from": "free ZnEt2's Zn bonded to 2 C", "eV": {"r²SCAN": -1.13, "HSE06": -1.09, "PBEsol": -1.15}, "initial-state_part_in_r²SCAN_eV": 0.03, "final-state_part_in_r²SCAN_eV": -1.16}], "in_r²SCAN": {"bader_charge_without_and_with_the_hole_e": [0.92, 1.48], "species'_gain_of_bader_electrons_with_the_hole": 0.16, "correction_for_the_hole's_images_already_included_eV": 3.39}}, {"line": "C 1s", "atom": "C2", "which_is": "C in ZnEt2, bonded to 2 H, C and Zn, and to Hf of the surface", "atoms_like_it_with_itself": 1, "bond_lengths_ang": {"H": [1.1, 1.1], "C": [1.54], "Zn": [2.02], "surface Hf": [2.64]}, "height_over_the_clean_face's_outermost_heavy_atom_ang": 1.5, "binding_energy_eV": {"r²SCAN": 289.28, "HSE06": 289.35, "PBEsol": 289.41}, "shifts": [{"from": "free ZnEt2's C bonded to 2 H, C and Zn", "eV": {"r²SCAN": -0.18, "HSE06": -0.11, "PBEsol": -0.21}, "initial-state_part_in_r²SCAN_eV": 1.09, "final-state_part_in_r²SCAN_eV": -1.27}], "in_r²SCAN": {"bader_charge_without_and_with_the_hole_e": [-0.45, -1.19], "species'_gain_of_bader_electrons_with_the_hole": 0.18, "correction_for_the_hole's_images_already_included_eV": 3.35}}, {"line": "C 1s", "atom": "C3", "which_is": "C in ZnEt2, bonded to 2 H, C and Zn", "atoms_like_it_with_itself": 1, "bond_lengths_ang": {"H": [1.09, 1.1], "C": [1.53], "Zn": [1.94]}, "height_over_the_clean_face's_outermost_heavy_atom_ang": 2.7, "binding_energy_eV": {"r²SCAN": 289.06, "HSE06": 289.07, "PBEsol": 289.19}, "shifts": [{"from": "free ZnEt2's C bonded to 2 H, C and Zn", "eV": {"r²SCAN": -0.39, "HSE06": -0.4, "PBEsol": -0.42}, "initial-state_part_in_r²SCAN_eV": 0.62, "final-state_part_in_r²SCAN_eV": -1.01}], "in_r²SCAN": {"bader_charge_without_and_with_the_hole_e": [-0.24, -1.11], "species'_gain_of_bader_electrons_with_the_hole": 0.13, "correction_for_the_hole's_images_already_included_eV": 3.54}}, {"line": "C 1s", "atom": "C4", "which_is": "C in ZnEt2, bonded to 3 H and C", "atoms_like_it_with_itself": 1, "bond_lengths_ang": {"H": [1.09, 1.09, 1.09], "C": [1.54]}, "height_over_the_clean_face's_outermost_heavy_atom_ang": 2.2, "binding_energy_eV": {"r²SCAN": 289.9, "HSE06": 289.94, "PBEsol": 289.89}, "shifts": [{"from": "free ZnEt2's C bonded to 3 H and C", "eV": {"r²SCAN": -0.47, "HSE06": -0.43, "PBEsol": -0.52}, "initial-state_part_in_r²SCAN_eV": 0.62, "final-state_part_in_r²SCAN_eV": -1.09}], "in_r²SCAN": {"bader_charge_without_and_with_the_hole_e": [0.06, -1.09], "species'_gain_of_bader_electrons_with_the_hole": 0.12, "correction_for_the_hole's_images_already_included_eV": 3.48}}, {"line": "C 1s", "atom": "C5", "which_is": "C in ZnEt2, bonded to 3 H and C", "atoms_like_it_with_itself": 1, "bond_lengths_ang": {"H": [1.09, 1.1, 1.1], "C": [1.53]}, "height_over_the_clean_face's_outermost_heavy_atom_ang": 1.8, "binding_energy_eV": {"r²SCAN": 290.09, "HSE06": 290.11, "PBEsol": 290.07}, "shifts": [{"from": "free ZnEt2's C bonded to 3 H and C", "eV": {"r²SCAN": -0.28, "HSE06": -0.27, "PBEsol": -0.34}, "initial-state_part_in_r²SCAN_eV": 0.99, "final-state_part_in_r²SCAN_eV": -1.27}], "in_r²SCAN": {"bader_charge_without_and_with_the_hole_e": [0.0, -1.07], "species'_gain_of_bader_electrons_with_the_hole": 0.11, "correction_for_the_hole's_images_already_included_eV": 3.41}}, {"line": "Hf 4f7/2", "atom": "Hf6", "which_is": "surface Hf bonded to 4 O, 2 F and H, and to C of the species", "atoms_like_it_with_itself": 1, "bond_lengths_ang": {"O": [1.98, 2.03, 2.13, 2.28], "F": [2.13, 2.13], "H": [2.34], "species C": [2.64]}, "height_over_the_clean_face's_outermost_heavy_atom_ang": -1.0, "binding_energy_eV": {"r²SCAN": 22.73, "HSE06": 22.8, "PBEsol": 22.31}, "shifts": [{"from": "the substrate's own line", "eV": {"r²SCAN": 0.17, "HSE06": 0.21, "PBEsol": 0.16}, "initial-state_part_in_r²SCAN_eV": 0.08, "final-state_part_in_r²SCAN_eV": 0.09}], "in_r²SCAN": {"bader_charge_without_and_with_the_hole_e": [2.64, 2.73], "correction_for_the_hole's_images_already_included_eV": 3.07}}, {"line": "O 1s", "atom": "O7", "which_is": "surface O bonded to 2 Hf, and to Zn of the species", "atoms_like_it_with_itself": 1, "bond_lengths_ang": {"Hf": [1.97, 1.98], "species Zn": [2.06]}, "height_over_the_clean_face's_outermost_heavy_atom_ang": -0.3, "binding_energy_eV": {"r²SCAN": 535.92, "HSE06": 535.92, "PBEsol": 536.02}, "shifts": [{"from": "the substrate's own line", "eV": {"r²SCAN": -0.52, "HSE06": -0.56, "PBEsol": -0.5}, "initial-state_part_in_r²SCAN_eV": -0.62, "final-state_part_in_r²SCAN_eV": 0.1}], "in_r²SCAN": {"bader_charge_without_and_with_the_hole_e": [-1.23, -0.76], "correction_for_the_hole's_images_already_included_eV": 3.07}}], "agreement_of_the_functionals": {"shifts_whose_sign_they_agree_on": 7, "shifts_whose_sign_they_disagree_on": 0, "their_mean_span": "0.06 eV, or 14% of the shifts' mean size"}, "clean_face's_top_atoms'_binding_energies_in_r²SCAN_eV": ["Hf bonded to 4 O and 2 F, 1.1 Å deep: 22.73", "O bonded to 2 Hf, 0.2 Å deep: 535.68", "Hf bonded to 5 O and 2 F, 1.4 Å deep: 22.87", "O bonded to 3 Hf, 1.7 Å deep: 536.38", "O bonded to 4 Hf, 2.5 Å deep: 536.84"], "structure": {"about": "In Å, with z along the outward normal. The atoms with lines are numbered, and the rest of the species and the slab's nearest atoms follow.", "cell_ang": [[10.179, 0.0, 0.0], [0.0, 10.368, 0.0], [0.0, 0.0, 24.0]], "atoms": ["Zn1 0.00 0.00 0.00", "C2 2.01 -0.13 -0.22", "C3 -1.66 0.15 1.00", "C4 2.57 -1.34 0.55", "C5 -2.91 0.18 0.12", "Hf6 1.13 -0.51 -2.68", "O7 -0.36 0.57 -1.95", "H -3.82 0.43 0.67", "H -2.83 0.94 -0.67", "H -3.09 -0.81 -0.32", "H -1.75 -0.65 1.74", "H -1.60 1.08 1.58", "H 2.29 -2.28 0.08", "H 3.66 -1.31 0.62", "H 2.17 -1.36 1.57", "H 2.17 0.79 0.36", "H 2.70 0.07 -1.05", "Hf -0.99 2.01 -3.14", "O 2.41 0.90 -3.40", "O 0.58 -2.00 -4.09", "F 2.76 -1.84 -2.40", "F 0.07 -2.03 -1.62", "O 0.09 0.53 -4.43", "F -2.32 -1.77 -2.37", "O 4.88 0.61 -1.91", "F 0.16 3.12 -1.72", "F 5.21 -2.00 -1.68", "Hf 6.18 -0.51 -2.78", "O 7.48 0.91 -3.45", "F -2.31 3.45 -2.32", "Hf 4.13 1.99 -3.08", "F 5.24 3.17 -1.70", "Hf -0.93 -3.21 -3.07", "Hf 1.67 1.61 -5.35", "Hf -0.54 -1.01 -5.76", "O 0.53 3.17 -4.19", "F 2.77 3.43 -2.29"]}, "run_times": ["the ground state of a slab in VASP, in PBEsol and then r²SCAN and then HSE06, with its answer to a field (119 atoms): 1,659 s on 16 vCPUs (AMD EPYC).", "a core hole of a slab in VASP, in PBEsol and then r²SCAN and then HSE06, 7 runs (119 atoms): 1,329 to 1,787 s each on 16 vCPUs (AMD EPYC, Intel Xeon)."]}